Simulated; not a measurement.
{"film": "amorphous In–Zn oxide (In:Zn = 1:3)", "defect": "one added H", "method": "Plane-wave PAW DFT in VASP 6.6.1, with the potentials In_d, Ga_d_GW, Zn, O and H, at 450 eV, in a periodic amorphous cell of about 72 metal atoms, made self-consistent at the one k-point (¼, ¼, ¼). Each run begins with a rough one in PBEsol, which in a charged cell gives a BRMIX warning, as it starts from neutral atoms. Every run is a single point at a structure that r²SCAN relaxed in our DFT code, in a cell that a learned potential had quenched. A defect's structure is a minimum from a search about one site. It needn't be the lowest there, nor its charge the stable one. The cell has one defect for about 100 O, and a uniform background cancels any charge. Its O are matched to the perfect film's by the least movement, which also names any vacant site, and a distance from the defect is from the nearest of that site and its H. r²SCAN and LAK are meta-GGAs, and HSE06 is a screened hybrid. A quadrupole coupling, as NMR sees it, is C_Q = eQV_zz/h, where V_zz is the largest principal value in size of the electric field gradient at the nucleus, with the atoms at rest and no spin. η is that tensor's asymmetry, from 0 to 1, and near 1 the sign of C_Q means little. Q is 2.85783 for ²H, −25.58 for ¹⁷O, 772 for ¹¹⁵In, 107 for ⁷¹Ga and 122 for ⁶⁷Zn, in mb (Pyykkö, Mol. Phys. 116, 1328, 2018), the last good to 8%. The cores are frozen, so their polarisation is left out. The atoms described are any H, any hydroxyl's O, the nearest metal to any H on metal and, where electrons are trapped, the nearby metal or pair of metals whose spheres gain most s electrons in r²SCAN. Beside an H, those must also match the metals that hold the electrons in our DFT code. If that leaves no O or no metal, the most changed one is added, which is that within 4 Å whose 1s level the defect moves most, up or down. In, Ga and Zn count as bonded to O within 2.65, 2.35 and 2.5 Å, and to H within 2.45, 2.2 and 2.25, and H to O within 1.3.", "film's_making": "The film is modelled by 7 cubic, periodic and stoichiometric cells of 153 atoms, with no surface and no hydrogen of their own. A learned potential cooled each from a melt, at 30 K/ps from 1,900 to 700 K, at no pressure. Most compositions were cooled more slowly, but those like this one then tend to crystallise. 3 more of this film's cells were dropped for beginning to crystallise. r²SCAN relaxed the cells to zero pressure, though a cube keeps a shear stress of about 1 GPa, and aged them: it put a vacancy (neutral, and +2) or a proton at each O, or a hydride beside each metal atom, relaxed, undid that and relaxed again, and kept any form that was over 0.04 eV lower with no O–O or metal–metal bond. A wider search can still find lower ones. A sputtered or ALD film isn't made so, and its structure may differ.", "known_errors": "Against PySCF's r²SCAN with all electrons in 11 small molecules, the gradients at In, Ga and Zn were on average 10 to 12% too small with the usual potentials, and 2 to 4% with semicore ones, which free the next s and p shells. With either they were about 4% too small at O, and 3% too large at H. In four cells of amorphous InGaZnO₄, semicore potentials raised In's by 10%, Ga's by 9% and Zn's by 4%. No value here is corrected for that. In five defects' cells with the usual potentials, a cutoff of 600 eV or four k-points moved an element's in r²SCAN by under 1% on average. No larger cell was tried, and no second code has repeated a film.", "lab_check": "Against seven measured couplings of Zn, Ga and O in crystalline oxides and hydroxides, r²SCAN's median miss was 20%, which misses our bar of 15%, LAK's 20% and HSE06's 18%. r²SCAN's were 20 to 26% too small at three Ga, 43% at the one Zn, and up to 17% too large at three O. With semicore potentials, which we tried afterwards, its median miss was 18%. We found none at In or H, or in a film.", "series": "Quadrupole couplings: added H atoms in amorphous In–Zn oxide (In:Zn = 1:3)", "cell": {"name": "cell 6, site 146", "atoms_with_no_defect": "In18 Zn54 O81", "side_Å": 12.46, "film's_density_g/cm³": 6.03}, "charge": "−1", "hydrogen_is": "a hydroxyl", "atoms_within_4_Å_of_the_defect_or_described_below,_by_their_numbers_in_this_cell,_xyz_in_Å": "H 153: 0.00 0.00 0.00; O 146: -0.72 -0.63 -0.16; Zn 23: -0.63 -0.42 -2.26; O 109: 1.24 0.08 -2.06; Zn 66: -0.62 -1.77 1.52; O 91: 2.19 -0.89 0.61; Zn 56: 1.92 -1.53 -1.23; Zn 54: -2.75 0.05 0.10; Zn 69: -1.24 1.63 2.02; In 2: 1.63 0.17 2.41; O 77: -2.25 1.89 0.40; Zn 58: 1.79 1.90 -1.41; O 81: -1.37 -0.27 2.63; Zn 59: -1.22 2.59 -1.05; O 78: 0.64 2.09 2.35; O 125: 0.62 3.23 -0.65; O 72: -1.10 1.53 -2.80; O 101: 0.99 -1.90 2.62; O 92: -0.80 -3.60 0.97; O 118: -3.50 -0.04 -1.68; O 119: 1.18 -3.22 -1.82; Zn 55: 3.89 -0.17 0.01; O 114: -3.47 -1.46 1.00; Zn 44: 2.47 -2.69 1.58; Zn 67: -2.71 -1.49 -2.98", "about_this_form": ["In r²SCAN this form's highest filled level lies over the conduction edge or within 0.3 eV of it, so in a larger cell the band may take its electrons.", "Its H is bonded as at charge +1, and metals nearby trap the two further electrons. Except in Ga-rich films with no In, such forms nearly always lie over their site's form at +1 in HSE06, even with the Fermi level at the conduction edge.", "The film doesn't go back once this defect is undone, so its changes include a lasting rearrangement."], "nuclei": [{"nucleus": "²H of atom 153", "is": "a hydroxyl's H", "neighbours_(and_how_many_O_each_metal_has)": "nearest O at 0.969 and 2.41 Å; its O has Zn at 2.03 Å (4 O), Zn at 2.11 Å (3 O), Zn at 2.16 Å (4 O)", "C_Q_MHz": {"r²SCAN": 0.297, "LAK": 0.298, "HSE06": 0.3}, "η": {"r²SCAN": 0.05, "LAK": 0.06, "HSE06": 0.05}}, {"nucleus": "¹⁷O of atom 146", "is": "a hydroxyl's O", "neighbours_(and_how_many_O_each_metal_has)": "Zn at 2.03 Å (4 O), Zn at 2.11 Å (3 O), Zn at 2.16 Å (4 O); H at 0.969 Å", "from_the_defect_Å": 0.97, "in_the_perfect_film": "Zn at 1.93 Å (4 O), Zn at 1.96 Å (4 O), In at 2.17 Å (6 O), Zn at 2.19 Å (4 O)", "moved_from_there_Å": 1.85, "in_the_perfect_film_in_r²SCAN": {"C_Q_MHz": 2.93, "η": 0.57}, "C_Q_MHz": {"r²SCAN": -6.89, "LAK": -7.3, "HSE06": -6.96}, "η": {"r²SCAN": 0.55, "LAK": 0.48, "HSE06": 0.55}}, {"nucleus": "⁶⁷Zn of atom 67", "is": "a metal with a share of the trapped electrons", "neighbours": "O at 1.98, 2.05 and 2.10 Å; nearest metal Zn at 2.45 Å", "from_the_defect_Å": 4.29, "in_the_perfect_film": "O at 1.95, 1.96, 2.03 and 2.09 Å; nearest metal Zn at 2.94 Å", "moved_from_there_Å": 0.14, "s_electrons_gained_in_r²SCAN": 0.07, "in_the_perfect_film_in_r²SCAN": {"C_Q_MHz": 48.3, "η": 0.24}, "C_Q_MHz": {"r²SCAN": 43.1, "LAK": 44.5, "HSE06": 44.5}, "η": {"r²SCAN": 0.15, "LAK": 0.15, "HSE06": 0.15}}, {"nucleus": "⁶⁷Zn of atom 23", "is": "a metal with a share of the trapped electrons", "neighbours": "O at 1.94, 2.08 and 2.11 Å; nearest metal Zn at 2.45 Å", "from_the_defect_Å": 2.38, "in_the_perfect_film": "O at 1.88, 1.93, 1.99 and 2.19 Å; nearest metal Zn at 2.72 Å", "moved_from_there_Å": 0.62, "s_electrons_gained_in_r²SCAN": 0.06, "in_the_perfect_film_in_r²SCAN": {"C_Q_MHz": 30.8, "η": 0.52}, "C_Q_MHz": {"r²SCAN": -22.2, "LAK": -23.5, "HSE06": -23.5}, "η": {"r²SCAN": 0.75, "LAK": 0.71, "HSE06": 0.7}}], "other_atoms_within_4_Å": {"columns": "the atom (and its neighbours), its distance from the defect in Å, C_Q in MHz in the perfect film in r²SCAN, the same here in r²SCAN, LAK and HSE06, and η here in r²SCAN", "rows": ["O 109 (Zn4) 2.41 1.64 -1.64 -1.56 -1.63 0.47", "Zn 66 (4 O, was 3 O) 2.41 54.7 28.5 29.0 28.8 0.40", "O 91 (InZn3) 2.44 -2.93 -3.12 -3.01 -3.23 0.27", "Zn 56 (4 O) 2.75 15.2 15.6 15.9 15.9 0.43", "Zn 54 (4 O) 2.75 28.7 29.8 30.5 30.5 0.79", "Zn 69 (4 O) 2.88 -13.0 -15.5 -15.6 -16.1 0.95", "In 2 (5 O) 2.92 147 148 147 158 0.61", "O 77 (Zn4) 2.96 3.59 -2.16 -2.07 -2.21 0.84", "Zn 58 (4 O) 2.97 -16.0 -15.8 -16.0 -16.4 0.64", "O 81 (InZn3) 2.98 -2.59 -2.60 -2.52 -2.69 0.31", "Zn 59 (4 O) 3.05 -22.6 -15.9 -16.1 -16.5 0.38", "O 78 (In2Zn2) 3.21 -2.42 -2.12 -1.99 -2.27 0.22", "O 125 (InZn3) 3.35 2.06 1.69 1.69 1.74 0.74", "O 72 (InZn3) 3.37 -2.43 -2.99 -2.86 -3.23 0.58", "O 101 (InZn3) 3.39 2.13 -2.15 -2.05 -2.26 0.89", "O 92 (InZn3) 3.82 2.77 2.61 2.50 2.68 0.49", "O 118 (InZn3) 3.88 2.15 1.43 1.38 1.62 0.73", "O 119 (In2Zn2) 3.88 1.08 1.04 0.96 1.14 0.86", "Zn 55 (4 O) 3.89 22.1 22.9 23.4 23.4 0.77", "O 114 (InZn2) 3.90 4.84 4.50 4.15 4.69 0.23", "Zn 44 (4 O) 3.97 18.3 19.1 19.6 19.3 0.48"]}, "run_times": ["r²SCAN ground state, with core levels and field gradients, in VASP, 2 runs (153 to 154 atoms): 536 to 735 s each on 16 vCPUs (AMD EPYC, Intel Xeon).", "LAK ground state, with core levels and field gradients, in VASP (154 atoms): 680 s on 16 vCPUs (AMD EPYC).", "HSE06 ground state, with core levels and field gradients, in VASP (154 atoms): 2,466 s on 16 vCPUs (Intel Xeon)."]}